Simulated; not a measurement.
{"formula": "BeO", "space_group": "P6_3mc", "property": "the optical frequencies, with the atoms that move in each", "method": {"name": "lattice dynamics at Γ, starting from the crystal as relaxed in r²SCAN0", "program": "our DFT code", "run_in": "r²SCAN0", "as_run": ["Our DFT code calculated the vibrations at Γ by perturbation theory in r²SCAN0, for the relaxed crystal."], "in_general": "The harmonic frequencies at the zone centre of the primitive cell are calculated in the ground state's own method and magnetic order, for a metal or an insulator. They leave out the longitudinal shift, anharmonicity and the rest of the zone, so they can't show that a crystal is stable. Against 15 or more crystals' measurements, r²SCAN's and HSE06's highest frequency was typically 2 or 3% off, more if soft. Our DFT code gives the force constants, or VASP the forces on displaced atoms, from which our own scripts take them. The scripts impose the crystal's symmetry and the acoustic sum rule, and find the modes."}, "notes": ["Our DFT code calculated the vibrations at Γ by perturbation theory in r²SCAN0, for the relaxed crystal."], "structure": {"cell": {"a": 2.675, "c": 4.342}, "sites": [["Be", "2b", "1/3", "2/3", 0], ["O", "2b", "1/3", "2/3", 0.3779]], "relaxed_in": "r²SCAN0", "starting_structure": "a measured one from the Crystallography Open Database"}, "values": {"lowest_optical_vibration_at_Γ_in_cm⁻¹": 348, "highest_vibration_at_Γ_without_the_longitudinal_shift_in_cm⁻¹": 920}, "notes_on_the_results": {"notes": ["Optical vibrations at Γ in cm⁻¹, each with the element that has the largest share of its kinetic energy: 348 (×2, 67% O), 715 (64% Be), 716 (×2, 67% Be), 743 (93% O), 757 (×2, 64% Be), 920 (93% Be). In a polar crystal these are the transverse frequencies.", "Each element's frequency in cm⁻¹, if one of its atoms moved in every primitive cell, all in step, with the other atoms held, as a root mean square over sites and directions: Be 665 and O 528. That leaves out the forces between an atom and its own copies, the nearest 2.7 Å away, so an atom that moved alone could be far faster. The root mean square of all the frequencies at Γ, with the three acoustic ones as zero, is 600 cm⁻¹."]}, "run_times": {"this_calculation": ["Our DFT code, r²SCAN0 DFPT Γ-point phonons with their ground state (4 atoms, 486 k-points): 31 s on 16 vCPUs (Intel Xeon)."]}}